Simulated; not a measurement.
{"formula": "Li4MnTaO6", "space_group": "C2", "property": "band gap", "method": {"name": "HSE06, without phonons or spin–orbit coupling, but for the values that name the coupling", "program": "dft", "known_error": "In our tests on 44 magnetic insulators of 3d metals, HSE06 missed the measured gap, mostly an edge of absorption, by 0.7 eV on average, and was usually too wide."}, "notes": ["The least direct gap is taken within one spin.", "HSE06's band edges were sought on its k-mesh, at points where the ground state's bands lie at or near their edges, and where its own levels pointed to a narrower gap. So a place that symmetry doesn't fix is usually taken from those bands, and is only rough.", "Excitations within a partly filled d shell can absorb light far below this gap.", "That is with the moments along c, and is only an estimate, since a magnet's band edges may be other states in the two methods.", "Coordinates of k are in the reciprocal axes of the conventional cell.", "The remaining notes are on the crystal's structure and ground state.", "r²SCAN+U can choose the wrong magnetic order, or give one to a crystal that really has none."], "caution": "The crystal's structure or ground state is in some doubt; see the notes after the results.", "values": {"band_gap_eV": 2.63, "gap_type": "indirect", "valence_top_at": "zone-boundary point k = (0, 1, 0)", "conduction_bottom_at": "near k = (0.36, 0, −0.27)", "least_direct_gap_eV": 2.8, "least_direct_gap_at": "near k = (0.31, 0, −0.33)", "band_gap_with_spin_orbit_eV": 2.63, "sizes_of_the_largest_moments_within_atomic_spheres_μB": {"Mn": 3.3}}, "structure": {"cell": {"a": 5.079, "b": 9.017, "c": 5.079, "beta": 108.01}, "sites": [["Li", "2a", 0, 0, 0], ["Li", "2a", 0, 0.3158, 0], ["Li", "2a", 0, 0.6671, 0], ["Li", "2b", 0, 0.1653, 0.5], ["Mn", "2b", 0, 0.8331, 0.5], ["Ta", "2b", 0, 0.5024, 0.5], ["O", "4c", 0.2378, 0.4877, 0.2601], ["O", "4c", 0.2314, 0.6554, 0.7375], ["O", "4c", 0.2438, 0.8395, 0.2802]], "relaxed_in": "r²SCAN+U (U = 1.7 eV on Mn)", "starting_structure": "a calculated one from the Open Quantum Materials Database"}, "ground_state": {"method": "r²SCAN+U", "program": "dft", "energy_above_hull_meV_per_atom": 32, "band_gap_eV": 1.21, "band_gap_with_spin_orbit_eV": 1.21, "magnetic_order": "ferromagnetic", "kind_of_order_is_decided_in_this_method": false}, "notes_on_the_results": {"notes": ["Both edges belong to the majority spin.", "Spin–orbit coupling doesn't change the gap in r²SCAN+U on this structure, and so is taken not to change HSE06's.", "The remaining notes are on the crystal's structure and ground state.", "The magnetic order is undecided, since the lowest states are too close to rank with confidence.", "The gap depends on the order: in r²SCAN+U and on the same k-points, another state, with opposed spins and no net moment, has a gap that is 0.23 eV wider."]}, "run_times": {"this_property": ["HSE06 single point with band energies (12 atoms, 4×4×4 k-mesh, bands at 4 k-points, spin-polarised): 33 s on 16 vCPUs (Intel Xeon)."]}}